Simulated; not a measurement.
{"formula": "AlPO4", "space_group": "P-1", "property": "band gap", "method": {"name": "HSE06, without phonons or spin–orbit coupling, but for the values that name the coupling", "program": "dft"}, "notes": ["HSE06's band edges were sought on its k-mesh, at points where the ground state's bands lie at or near their edges, and where its own levels pointed to a narrower gap. So a place that symmetry doesn't fix is usually taken from those bands, and is only rough.", "Coordinates of k are in the reciprocal axes of the conventional cell.", "The remaining notes are on the crystal's structure and ground state.", "The measured crystal that matches it was made under high pressure, and may be only metastable at normal pressure.", "A real form can lie above another if it is made at high pressure or temperature. DFT can also misrank two forms, as r²SCAN puts rutile above anatase, and hcp Co above bcc."], "caution": "The crystal's structure or ground state is in some doubt; see the notes after the results.", "values": {"band_gap_eV": 7.7, "gap_type": "indirect", "valence_top_at": "near k = (0.33, 0.38, −0.02)", "conduction_bottom_at": "Γ", "least_direct_gap_eV": 7.86, "least_direct_gap_at": "Γ", "band_gap_with_spin_orbit_eV": 7.7}, "measured": ["Measured on AlPO4 (phase not stated): optical gap 8.1 eV."], "structure": {"cell": {"a": 6.139, "b": 7.528, "c": 8.595, "alpha": 98.13, "beta": 104.67, "gamma": 102.09}, "sites": [["Al", "2i", 0.0172, 0.1995, 0.4795], ["Al", "2i", 0.238, 0.8102, 0.0812], ["Al", "2i", 0.4682, 0.3953, 0.7109], ["P", "2i", 0.0093, 0.5069, 0.7599], ["P", "2i", 0.2002, 0.0961, 0.8436], ["P", "2i", 0.4773, 0.1981, 0.3699], ["O", "2i", 0.0532, 0.3584, 0.345], ["O", "2i", 0.0621, 0.0315, 0.6551], ["O", "2i", 0.0671, 0.199, 0.9325], ["O", "2i", 0.1377, 0.3809, 0.6736], ["O", "2i", 0.1711, 0.593, 0.928], ["O", "2i", 0.2242, 0.6222, 0.2337], ["O", "2i", 0.2617, 0.9368, 0.9158], ["O", "2i", 0.2803, 0.8059, 0.5387], ["O", "2i", 0.3429, 0.0204, 0.2494], ["O", "2i", 0.3558, 0.2304, 0.5119], ["O", "2i", 0.4391, 0.2331, 0.8509], ["O", "2i", 0.4781, 0.366, 0.2879]], "relaxed_in": "r²SCAN", "starting_structure": "a measured one from the Crystallography Open Database"}, "ground_state": {"method": "r²SCAN", "program": "dft", "energy_above_hull_meV_per_atom": 39, "band_gap_eV": 6.53, "magnetic_order": "none"}, "notes_on_the_results": {"notes": ["Spin–orbit coupling doesn't change the gap in r²SCAN on this structure, and so is taken not to change HSE06's.", "The remaining notes are on the crystal's structure and ground state.", "The crystal lies 39 meV per atom above another structure of this formula, a measured one (COD 9010367) in space group P3_121."], "on_the_method": {"known_error": "In our tests on 19 crystals other than halides to which it gave over 6 eV, HSE06 missed the measured gap, mostly an edge of absorption, by 0.65 eV on average, and was usually too narrow."}}, "run_times": {"this_property": ["HSE06 single point with band energies (36 atoms, 18 k-points, bands at 7 k-points): 35 s on 16 vCPUs (AMD EPYC).", "r²SCAN+SOC single point with band energies (36 atoms, 36 k-points, with a search for the band edges over many further k-points): 23 s on 16 vCPUs (AMD EPYC).", "Together these used 15 vCPU-minutes.", "Of these, the runs added for a study of the band edges with spin–orbit coupling (methods run: r²SCAN+SOC) used 6.1 vCPU-minutes.", "A calculation may also rest on runs that weren't added for it."]}}